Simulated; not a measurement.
{"material": "amorphous Sc₀.₈Al₀.₂O₁.₅ on GaN", "family": "amorphous insulators on GaN and silicon carbide", "design": {"channel": "GaN", "host": "Sc", "guest": "Al", "share": 0.2, "nitrogen": 0}, "what": "one periodic stack of amorphous Sc₀.₈Al₀.₂O₁.₅ and GaN(0001), with two interfaces", "formula": "Al9Ga120Sc37H18N120O78", "method": "Quenched from the melt with the learned potential PET-MAD, and partly relaxed in r²SCAN with the channel's inner planes held. The barriers use this stack's line-up, HSE06 edges for the channel, and dielectric-dependent PBE0 edges for the vibrating glass. The channel is two mirrored halves, whose backs are capped with hydrogen and face each other across a gap.", "check_against_measurements": {"summary": "Barriers for holes were compared with 18 photoemission values from three groups, mostly of simple oxides on GaN. A change of insulator within one group's values was 0.63 eV off, against 1.03 eV for predicting no change, but among the metal oxides alone it was hardly better than predicting no change. Barriers for electrons failed the same check (1.6 eV off, no better than no change), and oxynitrides, the interface's own dipole and the other properties are unchecked.", "properties": {"barrier for holes": {"bar": "missed, with an error in a change of 0.63 eV, where 0.5 was allowed and predicting no change gives 1.03", "least_change_taken_as_resolved": "0.65 eV"}}, "failed": {"barrier for electrons": "an error in a change of 1.63 eV, against a bar of 0.50 and 1.60 for predicting no change"}}, "caveats": ["The hybrid's gaps of these glasses can miss those of real films by about 2 eV either way. Silica's is 9.9 eV against a measured 8.9 (Afanas'ev and Stesmans, 2000), and MgO's barriers on GaN are 2.3 eV for holes and 0.1 for electrons, against a measured 1.2 and 2.8 (Supardan and colleagues, 2019)."], "caution": "Some of these results are doubtful; see the notes after them.", "quench_ps": 13.8, "barriers_ev": {"electrons": 2.207, "holes": 0.675}, "r2scan_gap_at_one_k_point_ev": 2.337, "largest_force_left_ev_angstrom": 0.086, "structure_from_learned_potential": {"lattice_angstrom": [[9.567, 5.524, 0.0], [-9.567, 5.524, 0.0], [0.0, 0.0, 46.778]], "sites_fractional": [["Ga", 0.0046, 0.5025, 0.6001], ["Ga", 0.1732, 0.8383, 0.6001], ["Ga", 0.002, 0.0017, 0.5981], ["Ga", 0.1679, 0.3348, 0.6005], ["Ga", 0.3394, 0.6699, 0.5993], ["Ga", 0.3333, 0.1634, 0.5981], ["Ga", 0.5004, 0.4971, 0.6007], ["Ga", 0.6692, 0.8356, 0.5978], ["Ga", 0.5037, 0.9982, 0.6001], ["Ga", 0.6637, 0.3336, 0.6], ["Ga", 0.836, 0.6694, 0.5996], ["Ga", 0.8366, 0.1721, 0.5998], ["N", 0.1704, 0.6694, 0.5865], ["N", 0.3394, 0.0009, 0.5855], ["N", 0.1686, 0.1686, 0.5859], ["N", 0.3351, 0.5002, 0.5867], ["N", 0.5035, 0.8344, 0.585], ["N", 0.4989, 0.3323, 0.5855], ["N", 0.6669, 0.6652, 0.5864], ["N", 0.836, 0.0047, 0.5857], ["N", 0.6672, 0.1683, 0.5863], ["N", 0.8342, 0.5003, 0.5874], ["N", 0.0041, 0.8343, 0.5859], ["N", 0.004, 0.3372, 0.5858], ["Ga", 0.1672, 0.667, 0.5446], ["Ga", 0.3344, 0.9999, 0.544], ["Ga", 0.167, 0.1675, 0.5441], ["Ga", 0.3336, 0.4999, 0.5447], ["Ga", 0.5001, 0.8336, 0.5438], ["Ga", 0.5, 0.3334, 0.5441], ["Ga", 0.6663, 0.6659, 0.5444], ["Ga", 0.8337, 0.0011, 0.544], ["Ga", 0.6664, 0.1667, 0.5446], ["Ga", 0.8335, 0.4999, 0.5447], ["Ga", 0.0009, 0.8332, 0.5442], ["Ga", 0.0008, 0.3339, 0.5443], ["N", 0.0, 0.5, 0.5306], ["N", 0.1667, 0.8333, 0.5306], ["N", 0.0, 0.0, 0.5306], ["N", 0.1667, 0.3333, 0.5306], ["N", 0.3333, 0.6667, 0.5306], ["N", 0.3333, 0.1667, 0.5306], ["N", 0.5, 0.5, 0.5306], ["N", 0.6667, 0.8333, 0.5306], ["N", 0.5, 0.0, 0.5306], ["N", 0.6667, 0.3333, 0.5306], ["N", 0.8333, 0.6667, 0.5306], ["N", 0.8333, 0.1667, 0.5306], ["Ga", 0.0, 0.5, 0.4888], ["Ga", 0.1667, 0.8333, 0.4888], ["Ga", 0.0, 0.0, 0.4888], ["Ga", 0.1667, 0.3333, 0.4888], ["Ga", 0.3333, 0.6667, 0.4888], ["Ga", 0.3333, 0.1667, 0.4888], ["Ga", 0.5, 0.5, 0.4888], ["Ga", 0.6667, 0.8333, 0.4888], ["Ga", 0.5, 0.0, 0.4888], ["Ga", 0.6667, 0.3333, 0.4888], ["Ga", 0.8333, 0.6667, 0.4888], ["Ga", 0.8333, 0.1667, 0.4888], ["N", 0.1667, 0.6667, 0.4751], ["N", 0.3333, 1.0, 0.4751], ["N", 0.1667, 0.1667, 0.4751], ["N", 0.3333, 0.5, 0.4751], ["N", 0.5, 0.8333, 0.4751], ["N", 0.5, 0.3333, 0.4751], ["N", 0.6667, 0.6667, 0.4751], ["N", 0.8333, 1.0, 0.4751], ["N", 0.6667, 0.1667, 0.4751], ["N", 0.8333, 0.5, 0.4751], ["N", 0.0, 0.8333, 0.4751], ["N", 1.0, 0.3333, 0.4751], ["Ga", 0.1667, 0.6667, 0.4332], ["Ga", 0.3333, 1.0, 0.4332], ["Ga", 0.1667, 0.1667, 0.4332], ["Ga", 0.3333, 0.5, 0.4332], ["Ga", 0.5, 0.8333, 0.4332], ["Ga", 0.5, 0.3333, 0.4332], ["Ga", 0.6667, 0.6667, 0.4332], ["Ga", 0.8333, 1.0, 0.4332], ["Ga", 0.6667, 0.1667, 0.4332], ["Ga", 0.8333, 0.5, 0.4332], ["Ga", 0.0, 0.8333, 0.4332], ["Ga", 1.0, 0.3333, 0.4332], ["N", 0.0, 0.5, 0.4196], ["N", 0.1667, 0.8333, 0.4196], ["N", 0.0, 0.0, 0.4196], ["N", 0.1667, 0.3333, 0.4196], ["N", 0.3333, 0.6667, 0.4196], ["N", 0.3333, 0.1667, 0.4196], ["N", 0.5, 0.5, 0.4196], ["N", 0.6667, 0.8333, 0.4196], ["N", 0.5, 0.0, 0.4196], ["N", 0.6667, 0.3333, 0.4196], ["N", 0.8333, 0.6667, 0.4196], ["N", 0.8333, 0.1667, 0.4196], ["Ga", 0.0, 0.5, 0.3777], ["Ga", 0.1667, 0.8333, 0.3777], ["Ga", 0.0, 0.0, 0.3777], ["Ga", 0.1667, 0.3333, 0.3777], ["Ga", 0.3333, 0.6667, 0.3777], ["Ga", 0.3333, 0.1667, 0.3777], ["Ga", 0.5, 0.5, 0.3777], ["Ga", 0.6667, 0.8333, 0.3777], ["Ga", 0.5, 0.0, 0.3777], ["Ga", 0.6667, 0.3333, 0.3777], ["Ga", 0.8333, 0.6667, 0.3777], ["Ga", 0.8333, 0.1667, 0.3777], ["N", 0.1667, 0.6667, 0.364], ["N", 0.3333, 1.0, 0.364], ["N", 0.1667, 0.1667, 0.364], ["N", 0.3333, 0.5, 0.364], ["N", 0.5, 0.8333, 0.364], ["N", 0.5, 0.3333, 0.364], ["N", 0.6667, 0.6667, 0.364], ["N", 0.8333, 1.0, 0.364], ["N", 0.6667, 0.1667, 0.364], ["N", 0.8333, 0.5, 0.364], ["N", 0.0, 0.8333, 0.364], ["N", 1.0, 0.3333, 0.364], ["H", 0.3333, 1.0, 0.3422], ["H", 0.1667, 0.1667, 0.3422], ["H", 0.3333, 0.5, 0.3422], ["H", 0.5, 0.8333, 0.3422], ["H", 0.6667, 0.6667, 0.3422], ["H", 0.6667, 0.1667, 0.3422], ["H", 0.8333, 0.5, 0.3422], ["H", 0.0, 0.8333, 0.3422], ["H", 1.0, 0.3333, 0.3422], ["Ga", 0.0022, 0.4962, 0.9977], ["Ga", 0.1692, 0.8323, 0.9989], ["Ga", 0.0027, 0.0026, 0.0002], ["Ga", 0.1666, 0.3312, 0.9978], ["Ga", 0.334, 0.6716, 0.9969], ["Ga", 0.3361, 0.1647, 0.0022], ["Ga", 0.5002, 0.4995, 0.0073], ["Ga", 0.6686, 0.8374, 0.0008], ["Ga", 0.5047, 0.0024, 0.0026], ["Ga", 0.6702, 0.3345, 0.0002], ["Ga", 0.8303, 0.6606, 0.0014], ["Ga", 0.8382, 0.1669, 0.9985], ["N", 0.1669, 0.6644, 0.0127], ["N", 0.3328, 0.9967, 0.0146], ["N", 0.1693, 0.1681, 0.0137], ["N", 0.3327, 0.5021, 0.0116], ["N", 0.4988, 0.8306, 0.0141], ["N", 0.5026, 0.334, 0.015], ["N", 0.6666, 0.668, 0.0142], ["N", 0.8367, 0.0006, 0.0142], ["N", 0.6739, 0.1705, 0.0141], ["N", 0.8378, 0.4985, 0.0137], ["N", 0.9998, 0.8325, 0.0128], ["N", 0.0046, 0.3336, 0.0133], ["Ga", 0.1664, 0.6661, 0.0546], ["Ga", 0.3326, 0.9985, 0.056], ["Ga", 0.1664, 0.167, 0.0554], ["Ga", 0.3307, 0.5005, 0.0554], ["Ga", 0.4992, 0.8322, 0.0555], ["Ga", 0.5008, 0.332, 0.0569], ["Ga", 0.6685, 0.6688, 0.0566], ["Ga", 0.8342, 0.0009, 0.0555], ["Ga", 0.6687, 0.1674, 0.0556], ["Ga", 0.8348, 0.4994, 0.0554], ["Ga", 0.0008, 0.8339, 0.0551], ["Ga", 0.0001, 0.3335, 0.0548], ["N", 0.0, 0.5, 0.0692], ["N", 0.1667, 0.8333, 0.0692], ["N", 0.0, 0.0, 0.0692], ["N", 0.1667, 0.3333, 0.0692], ["N", 0.3333, 0.6667, 0.0692], ["N", 0.3333, 0.1667, 0.0692], ["N", 0.5, 0.5, 0.0692], ["N", 0.6667, 0.8333, 0.0692], ["N", 0.5, 0.0, 0.0692], ["N", 0.6667, 0.3333, 0.0692], ["N", 0.8333, 0.6667, 0.0692], ["N", 0.8333, 0.1667, 0.0692], ["Ga", 0.0, 0.5, 0.111], ["Ga", 0.1667, 0.8333, 0.111], ["Ga", 0.0, 0.0, 0.111], ["Ga", 0.1667, 0.3333, 0.111], ["Ga", 0.3333, 0.6667, 0.111], ["Ga", 0.3333, 0.1667, 0.111], ["Ga", 0.5, 0.5, 0.111], ["Ga", 0.6667, 0.8333, 0.111], ["Ga", 0.5, 0.0, 0.111], ["Ga", 0.6667, 0.3333, 0.111], ["Ga", 0.8333, 0.6667, 0.111], ["Ga", 0.8333, 0.1667, 0.111], ["N", 0.1667, 0.6667, 0.1247], ["N", 0.3333, 1.0, 0.1247], ["N", 0.1667, 0.1667, 0.1247], ["N", 0.3333, 0.5, 0.1247], ["N", 0.5, 0.8333, 0.1247], ["N", 0.5, 0.3333, 0.1247], ["N", 0.6667, 0.6667, 0.1247], ["N", 0.8333, 1.0, 0.1247], ["N", 0.6667, 0.1667, 0.1247], ["N", 0.8333, 0.5, 0.1247], ["N", 0.0, 0.8333, 0.1247], ["N", 1.0, 0.3333, 0.1247], ["Ga", 0.1667, 0.6667, 0.1666], ["Ga", 0.3333, 1.0, 0.1666], ["Ga", 0.1667, 0.1667, 0.1666], ["Ga", 0.3333, 0.5, 0.1666], ["Ga", 0.5, 0.8333, 0.1666], ["Ga", 0.5, 0.3333, 0.1666], ["Ga", 0.6667, 0.6667, 0.1666], ["Ga", 0.8333, 1.0, 0.1666], ["Ga", 0.6667, 0.1667, 0.1666], ["Ga", 0.8333, 0.5, 0.1666], ["Ga", 0.0, 0.8333, 0.1666], ["Ga", 1.0, 0.3333, 0.1666], ["N", 0.0, 0.5, 0.1802], ["N", 0.1667, 0.8333, 0.1802], ["N", 0.0, 0.0, 0.1802], ["N", 0.1667, 0.3333, 0.1802], ["N", 0.3333, 0.6667, 0.1802], ["N", 0.3333, 0.1667, 0.1802], ["N", 0.5, 0.5, 0.1802], ["N", 0.6667, 0.8333, 0.1802], ["N", 0.5, 0.0, 0.1802], ["N", 0.6667, 0.3333, 0.1802], ["N", 0.8333, 0.6667, 0.1802], ["N", 0.8333, 0.1667, 0.1802], ["Ga", 0.0, 0.5, 0.2221], ["Ga", 0.1667, 0.8333, 0.2221], ["Ga", 0.0, 0.0, 0.2221], ["Ga", 0.1667, 0.3333, 0.2221], ["Ga", 0.3333, 0.6667, 0.2221], ["Ga", 0.3333, 0.1667, 0.2221], ["Ga", 0.5, 0.5, 0.2221], ["Ga", 0.6667, 0.8333, 0.2221], ["Ga", 0.5, 0.0, 0.2221], ["Ga", 0.6667, 0.3333, 0.2221], ["Ga", 0.8333, 0.6667, 0.2221], ["Ga", 0.8333, 0.1667, 0.2221], ["N", 0.1667, 0.6667, 0.2358], ["N", 0.3333, 1.0, 0.2358], ["N", 0.1667, 0.1667, 0.2358], ["N", 0.3333, 0.5, 0.2358], ["N", 0.5, 0.8333, 0.2358], ["N", 0.5, 0.3333, 0.2358], ["N", 0.6667, 0.6667, 0.2358], ["N", 0.8333, 1.0, 0.2358], ["N", 0.6667, 0.1667, 0.2358], ["N", 0.8333, 0.5, 0.2358], ["N", 0.0, 0.8333, 0.2358], ["N", 1.0, 0.3333, 0.2358], ["H", 0.3333, 1.0, 0.2576], ["H", 0.1667, 0.1667, 0.2576], ["H", 0.3333, 0.5, 0.2576], ["H", 0.5, 0.8333, 0.2576], ["H", 0.6667, 0.6667, 0.2576], ["H", 0.6667, 0.1667, 0.2576], ["H", 0.8333, 0.5, 0.2576], ["H", 0.0, 0.8333, 0.2576], ["H", 1.0, 0.3333, 0.2576], ["Sc", 0.902, 0.084, 0.8692], ["Sc", 0.1998, 0.169, 0.9395], ["O", 0.527, 0.9875, 0.6396], ["O", 0.4856, 0.0007, 0.9129], ["Al", 0.3644, 0.5941, 0.8212], ["Sc", 0.5463, 0.2174, 0.7662], ["O", 0.8482, 0.6776, 0.8041], ["O", 0.3383, 0.3081, 0.6823], ["O", 0.241, 0.7684, 0.8928], ["O", 0.0205, 0.522, 0.64], ["O", 0.0319, 0.6321, 0.8571], ["Sc", 0.7096, 0.7392, 0.8884], ["O", 0.4809, 0.4598, 0.6396], ["Al", 0.0298, 0.2141, 0.7489], ["Al", 0.1594, 0.6017, 0.8732], ["O", 0.6433, 0.1792, 0.7306], ["O", 0.4906, 0.3227, 0.7346], ["O", 0.6698, 0.8589, 0.9621], ["Sc", 0.6937, 0.2261, 0.8293], ["O", 0.5313, 0.8901, 0.7482], ["Sc", 0.495, 0.4215, 0.8218], ["O", 0.8206, 0.6812, 0.86], ["O", 0.2896, 0.424, 0.8035], ["O", 0.3339, 0.695, 0.957], ["O", 0.3606, 0.0183, 0.7438], ["Sc", 0.3167, 0.1762, 0.7175], ["O", 0.3921, 0.7209, 0.7946], ["Sc", 0.3459, 0.9876, 0.8837], ["Al", 0.8307, 0.0263, 0.6997], ["Al", 0.4653, 0.3006, 0.6565], ["Sc", 0.0649, 0.3359, 0.8177], ["O", 0.9907, 0.9905, 0.6377], ["O", 0.9621, 0.1956, 0.785], ["O", 0.8892, 0.8582, 0.9104], ["O", 0.6858, 0.8437, 0.6377], ["O", 0.1055, 0.1851, 0.9048], ["O", 0.0145, 0.0031, 0.9593], ["Sc", 0.2031, 0.6926, 0.662], ["Sc", 0.505, 0.9971, 0.7156], ["Sc", 0.7304, 0.76, 0.823], ["O", 0.7494, 0.5612, 0.6962], ["O", 0.675, 0.2907, 0.9085], ["O", 0.786, 0.8895, 0.8559], ["Sc", 0.3765, 0.5263, 0.6676], ["Sc", 0.5495, 0.3319, 0.8806], ["Al", 0.8374, 0.8433, 0.651], ["O", 0.6925, 0.7103, 0.7387], ["O", 0.8357, 0.869, 0.6883], ["O", 0.8576, 0.1524, 0.9071], ["O", 0.9499, 0.7606, 0.7342], ["Sc", 0.87, 0.5495, 0.6654], ["O", 0.3739, 0.546, 0.7438], ["O", 0.8404, 0.2116, 0.6381], ["O", 0.2234, 0.5488, 0.8445], ["Sc", 0.673, 0.1796, 0.6608], ["Sc", 0.1356, 0.8212, 0.7174], ["O", 0.7089, 0.868, 0.7904], ["O", 0.1953, 0.2176, 0.7441], ["Sc", 0.8275, 0.9911, 0.9356], ["O", 0.8712, 0.1658, 0.9603], ["O", 0.1469, 0.8133, 0.9595], ["O", 0.3692, 0.6877, 0.6387], ["O", 0.5286, 0.6244, 0.8364], ["Sc", 0.6668, 0.1152, 0.8913], ["Sc", 0.1481, 0.6536, 0.9336], ["O", 0.162, 0.9728, 0.8701], ["Sc", 0.1398, 0.1526, 0.663], ["Sc", 0.7723, 0.6179, 0.7659], ["Sc", 0.2124, 0.1789, 0.871], ["Sc", 0.374, 0.3856, 0.7651], ["O", 0.3487, 0.1658, 0.9633], ["O", 0.7371, 0.4267, 0.7587], ["O", 0.8654, 0.0674, 0.736], ["O", 0.0451, 0.6783, 0.6866], ["O", 0.6521, 0.3414, 0.9616], ["O", 0.3339, 0.8729, 0.6872], ["Sc", 0.7621, 0.4896, 0.9306], ["Sc", 0.5466, 0.7121, 0.7626], ["O", 0.3653, 0.1703, 0.9063], ["Sc", 0.0039, 0.3453, 0.6659], ["O", 0.4395, 0.2733, 0.7922], ["O", 0.5708, 0.5563, 0.7838], ["O", 0.6651, 0.0022, 0.6858], ["O", 0.8407, 0.6915, 0.6395], ["Sc", 0.3588, 0.8464, 0.7698], ["O", 0.3236, 0.1467, 0.6383], ["O", 0.011, 0.4808, 0.9581], ["O", 0.7663, 0.1329, 0.8539], ["O", 0.2095, 0.7214, 0.7433], ["O", 0.808, 0.6455, 0.9623], ["O", 0.641, 0.5223, 0.9042], ["O", 0.3941, 0.3298, 0.8579], ["O", 0.635, 0.3285, 0.6399], ["Sc", 0.0187, 0.3213, 0.9318], ["O", 0.479, 0.1592, 0.6805], ["O", 0.1936, 0.5173, 0.6838], ["O", 0.5197, 0.0176, 0.9641], ["O", 0.628, 0.1225, 0.792], ["O", 0.1104, 0.4929, 0.9046], ["O", 0.5012, 0.7065, 0.6835], ["Al", 0.3157, 0.0005, 0.664], ["O", 0.9849, 0.1642, 0.6838], ["Sc", 0.97, 0.8035, 0.9448], ["Sc", 0.6983, 0.3745, 0.7183], ["Al", 0.8069, 0.7295, 0.7119], ["Sc", 0.7517, 0.0474, 0.7737], ["O", 0.1903, 0.014, 0.6889], ["Sc", 0.8642, 0.5492, 0.8326], ["Sc", 0.2082, 0.5451, 0.7278], ["O", 0.0702, 0.2026, 0.8457], ["O", 0.6495, 0.8787, 0.908], ["O", 0.5228, 0.1282, 0.8621], ["O", 0.0528, 0.3718, 0.7364], ["O", 0.8984, 0.3824, 0.8225], ["O", 0.1555, 0.324, 0.6403], ["Al", 0.5471, 0.8462, 0.6591], ["Sc", 0.0061, 0.7711, 0.8793], ["O", 0.9657, 0.6575, 0.917], ["Sc", 0.5057, 0.1654, 0.9404], ["Sc", 0.5078, 0.8598, 0.9393], ["O", 0.8239, 0.3564, 0.6836], ["O", 0.1737, 0.3188, 0.958], ["O", 0.2134, 0.8578, 0.6386], ["O", 0.6585, 0.3957, 0.8399]]}, "structure_after_r2scan": {"lattice_angstrom": [[9.567, 5.524, 0.0], [-9.567, 5.524, 0.0], [0.0, 0.0, 46.778]], "sites_fractional": [["Ga", 0.0023, 0.5022, 0.6004], ["Ga", 0.1714, 0.8378, 0.6003], ["Ga", 0.9998, 0.0009, 0.5984], ["Ga", 0.1656, 0.3344, 0.6009], ["Ga", 0.337, 0.669, 0.5995], ["Ga", 0.3307, 0.1624, 0.5983], ["Ga", 0.4979, 0.4961, 0.601], ["Ga", 0.6671, 0.835, 0.598], ["Ga", 0.502, 0.9972, 0.6001], ["Ga", 0.6605, 0.3322, 0.6002], ["Ga", 0.8341, 0.669, 0.5998], ["Ga", 0.8345, 0.1722, 0.6001], ["N", 0.1687, 0.669, 0.5865], ["N", 0.3377, 0.0005, 0.5856], ["N", 0.1662, 0.168, 0.5862], ["N", 0.3332, 0.4997, 0.5868], ["N", 0.5016, 0.8335, 0.5851], ["N", 0.4963, 0.3314, 0.5855], ["N", 0.6649, 0.6646, 0.5865], ["N", 0.834, 0.0043, 0.5858], ["N", 0.6654, 0.168, 0.5863], ["N", 0.832, 0.4998, 0.5876], ["N", 0.0024, 0.834, 0.586], ["N", 0.0021, 0.337, 0.586], ["Ga", 0.167, 0.6671, 0.5447], ["Ga", 0.3343, 0.9999, 0.5442], ["Ga", 0.1667, 0.1675, 0.5443], ["Ga", 0.3333, 0.4998, 0.5449], ["Ga", 0.4999, 0.8336, 0.5439], ["Ga", 0.4997, 0.3334, 0.5442], ["Ga", 0.666, 0.6657, 0.5446], ["Ga", 0.8335, 0.0012, 0.5442], ["Ga", 0.6662, 0.1667, 0.5447], ["Ga", 0.8332, 0.4997, 0.545], ["Ga", 0.0007, 0.8332, 0.5444], ["Ga", 0.0006, 0.334, 0.5446], ["N", 0.0, 0.5, 0.5306], ["N", 0.1667, 0.8333, 0.5306], ["N", 0.0, 0.0, 0.5306], ["N", 0.1667, 0.3333, 0.5306], ["N", 0.3333, 0.6667, 0.5306], ["N", 0.3333, 0.1667, 0.5306], ["N", 0.5, 0.5, 0.5306], ["N", 0.6667, 0.8333, 0.5306], ["N", 0.5, 0.0, 0.5306], ["N", 0.6667, 0.3333, 0.5306], ["N", 0.8333, 0.6667, 0.5306], ["N", 0.8333, 0.1667, 0.5306], ["Ga", 0.0, 0.5, 0.4888], ["Ga", 0.1667, 0.8333, 0.4888], ["Ga", 0.0, 0.0, 0.4888], ["Ga", 0.1667, 0.3333, 0.4888], ["Ga", 0.3333, 0.6667, 0.4888], ["Ga", 0.3333, 0.1667, 0.4888], ["Ga", 0.5, 0.5, 0.4888], ["Ga", 0.6667, 0.8333, 0.4888], ["Ga", 0.5, 0.0, 0.4888], ["Ga", 0.6667, 0.3333, 0.4888], ["Ga", 0.8333, 0.6667, 0.4888], ["Ga", 0.8333, 0.1667, 0.4888], ["N", 0.1667, 0.6667, 0.4751], ["N", 0.3333, 1.0, 0.4751], ["N", 0.1667, 0.1667, 0.4751], ["N", 0.3333, 0.5, 0.4751], ["N", 0.5, 0.8333, 0.4751], ["N", 0.5, 0.3333, 0.4751], ["N", 0.6667, 0.6667, 0.4751], ["N", 0.8333, 1.0, 0.4751], ["N", 0.6667, 0.1667, 0.4751], ["N", 0.8333, 0.5, 0.4751], ["N", 0.0, 0.8333, 0.4751], ["N", 1.0, 0.3333, 0.4751], ["Ga", 0.1667, 0.6667, 0.4332], ["Ga", 0.3333, 1.0, 0.4332], ["Ga", 0.1667, 0.1667, 0.4332], ["Ga", 0.3333, 0.5, 0.4332], ["Ga", 0.5, 0.8333, 0.4332], ["Ga", 0.5, 0.3333, 0.4332], ["Ga", 0.6667, 0.6667, 0.4332], ["Ga", 0.8333, 1.0, 0.4332], ["Ga", 0.6667, 0.1667, 0.4332], ["Ga", 0.8333, 0.5, 0.4332], ["Ga", 0.0, 0.8333, 0.4332], ["Ga", 1.0, 0.3333, 0.4332], ["N", 0.0, 0.5, 0.4196], ["N", 0.1667, 0.8333, 0.4196], ["N", 0.0, 0.0, 0.4196], ["N", 0.1667, 0.3333, 0.4196], ["N", 0.3333, 0.6667, 0.4196], ["N", 0.3333, 0.1667, 0.4196], ["N", 0.5, 0.5, 0.4196], ["N", 0.6667, 0.8333, 0.4196], ["N", 0.5, 0.0, 0.4196], ["N", 0.6667, 0.3333, 0.4196], ["N", 0.8333, 0.6667, 0.4196], ["N", 0.8333, 0.1667, 0.4196], ["Ga", 0.0, 0.5, 0.3777], ["Ga", 0.1667, 0.8333, 0.3777], ["Ga", 0.0, 0.0, 0.3777], ["Ga", 0.1667, 0.3333, 0.3777], ["Ga", 0.3333, 0.6667, 0.3777], ["Ga", 0.3333, 0.1667, 0.3777], ["Ga", 0.5, 0.5, 0.3777], ["Ga", 0.6667, 0.8333, 0.3777], ["Ga", 0.5, 0.0, 0.3777], ["Ga", 0.6667, 0.3333, 0.3777], ["Ga", 0.8333, 0.6667, 0.3777], ["Ga", 0.8333, 0.1667, 0.3777], ["N", 0.1667, 0.6667, 0.364], ["N", 0.3333, 1.0, 0.364], ["N", 0.1667, 0.1667, 0.364], ["N", 0.3333, 0.5, 0.364], ["N", 0.5, 0.8333, 0.364], ["N", 0.5, 0.3333, 0.364], ["N", 0.6667, 0.6667, 0.364], ["N", 0.8333, 1.0, 0.364], ["N", 0.6667, 0.1667, 0.364], ["N", 0.8333, 0.5, 0.364], ["N", 0.0, 0.8333, 0.364], ["N", 1.0, 0.3333, 0.364], ["H", 0.3333, 1.0, 0.3422], ["H", 0.1667, 0.1667, 0.3422], ["H", 0.3333, 0.5, 0.3422], ["H", 0.5, 0.8333, 0.3422], ["H", 0.6667, 0.6667, 0.3422], ["H", 0.6667, 0.1667, 0.3422], ["H", 0.8333, 0.5, 0.3422], ["H", 0.0, 0.8333, 0.3422], ["H", 1.0, 0.3333, 0.3422], ["Ga", 0.9989, 0.495, 0.9974], ["Ga", 0.1645, 0.8306, 0.9985], ["Ga", 0.9989, 0.0009, 0.9997], ["Ga", 0.1637, 0.3309, 0.9977], ["Ga", 0.3303, 0.671, 0.9967], ["Ga", 0.3323, 0.1637, 0.0024], ["Ga", 0.498, 0.4988, 0.0068], ["Ga", 0.6648, 0.8367, 0.0002], ["Ga", 0.5018, 0.0021, 0.0023], ["Ga", 0.6669, 0.3336, 0.9999], ["Ga", 0.8269, 0.6595, 0.0012], ["Ga", 0.8362, 0.1664, 0.9981], ["N", 0.1636, 0.6637, 0.0126], ["N", 0.3296, 0.9953, 0.0144], ["N", 0.1652, 0.1669, 0.0137], ["N", 0.3305, 0.5018, 0.0116], ["N", 0.4959, 0.8304, 0.014], ["N", 0.4996, 0.3331, 0.0151], ["N", 0.6638, 0.6677, 0.0142], ["N", 0.8336, 0.9996, 0.0139], ["N", 0.6718, 0.1701, 0.0139], ["N", 0.8348, 0.4975, 0.0136], ["N", 0.9965, 0.8314, 0.0128], ["N", 0.0016, 0.3329, 0.0132], ["Ga", 0.1659, 0.666, 0.0544], ["Ga", 0.3322, 0.9982, 0.0557], ["Ga", 0.1656, 0.1669, 0.0553], ["Ga", 0.3303, 0.5005, 0.0551], ["Ga", 0.4988, 0.8322, 0.0553], ["Ga", 0.5005, 0.3321, 0.0566], ["Ga", 0.668, 0.6688, 0.0563], ["Ga", 0.8339, 0.0009, 0.0552], ["Ga", 0.6686, 0.1675, 0.0553], ["Ga", 0.8346, 0.4993, 0.0551], ["Ga", 0.0004, 0.8338, 0.0549], ["Ga", 0.9997, 0.3333, 0.0546], ["N", 0.0, 0.5, 0.0692], ["N", 0.1667, 0.8333, 0.0692], ["N", 0.0, 0.0, 0.0692], ["N", 0.1667, 0.3333, 0.0692], ["N", 0.3333, 0.6667, 0.0692], ["N", 0.3333, 0.1667, 0.0692], ["N", 0.5, 0.5, 0.0692], ["N", 0.6667, 0.8333, 0.0692], ["N", 0.5, 0.0, 0.0692], ["N", 0.6667, 0.3333, 0.0692], ["N", 0.8333, 0.6667, 0.0692], ["N", 0.8333, 0.1667, 0.0692], ["Ga", 0.0, 0.5, 0.111], ["Ga", 0.1667, 0.8333, 0.111], ["Ga", 0.0, 0.0, 0.111], ["Ga", 0.1667, 0.3333, 0.111], ["Ga", 0.3333, 0.6667, 0.111], ["Ga", 0.3333, 0.1667, 0.111], ["Ga", 0.5, 0.5, 0.111], ["Ga", 0.6667, 0.8333, 0.111], ["Ga", 0.5, 0.0, 0.111], ["Ga", 0.6667, 0.3333, 0.111], ["Ga", 0.8333, 0.6667, 0.111], ["Ga", 0.8333, 0.1667, 0.111], ["N", 0.1667, 0.6667, 0.1247], ["N", 0.3333, 1.0, 0.1247], ["N", 0.1667, 0.1667, 0.1247], ["N", 0.3333, 0.5, 0.1247], ["N", 0.5, 0.8333, 0.1247], ["N", 0.5, 0.3333, 0.1247], ["N", 0.6667, 0.6667, 0.1247], ["N", 0.8333, 1.0, 0.1247], ["N", 0.6667, 0.1667, 0.1247], ["N", 0.8333, 0.5, 0.1247], ["N", 0.0, 0.8333, 0.1247], ["N", 1.0, 0.3333, 0.1247], ["Ga", 0.1667, 0.6667, 0.1666], ["Ga", 0.3333, 1.0, 0.1666], ["Ga", 0.1667, 0.1667, 0.1666], ["Ga", 0.3333, 0.5, 0.1666], ["Ga", 0.5, 0.8333, 0.1666], ["Ga", 0.5, 0.3333, 0.1666], ["Ga", 0.6667, 0.6667, 0.1666], ["Ga", 0.8333, 1.0, 0.1666], ["Ga", 0.6667, 0.1667, 0.1666], ["Ga", 0.8333, 0.5, 0.1666], ["Ga", 0.0, 0.8333, 0.1666], ["Ga", 1.0, 0.3333, 0.1666], ["N", 0.0, 0.5, 0.1802], ["N", 0.1667, 0.8333, 0.1802], ["N", 0.0, 0.0, 0.1802], ["N", 0.1667, 0.3333, 0.1802], ["N", 0.3333, 0.6667, 0.1802], ["N", 0.3333, 0.1667, 0.1802], ["N", 0.5, 0.5, 0.1802], ["N", 0.6667, 0.8333, 0.1802], ["N", 0.5, 0.0, 0.1802], ["N", 0.6667, 0.3333, 0.1802], ["N", 0.8333, 0.6667, 0.1802], ["N", 0.8333, 0.1667, 0.1802], ["Ga", 0.0, 0.5, 0.2221], ["Ga", 0.1667, 0.8333, 0.2221], ["Ga", 0.0, 0.0, 0.2221], ["Ga", 0.1667, 0.3333, 0.2221], ["Ga", 0.3333, 0.6667, 0.2221], ["Ga", 0.3333, 0.1667, 0.2221], ["Ga", 0.5, 0.5, 0.2221], ["Ga", 0.6667, 0.8333, 0.2221], ["Ga", 0.5, 0.0, 0.2221], ["Ga", 0.6667, 0.3333, 0.2221], ["Ga", 0.8333, 0.6667, 0.2221], ["Ga", 0.8333, 0.1667, 0.2221], ["N", 0.1667, 0.6667, 0.2358], ["N", 0.3333, 1.0, 0.2358], ["N", 0.1667, 0.1667, 0.2358], ["N", 0.3333, 0.5, 0.2358], ["N", 0.5, 0.8333, 0.2358], ["N", 0.5, 0.3333, 0.2358], ["N", 0.6667, 0.6667, 0.2358], ["N", 0.8333, 1.0, 0.2358], ["N", 0.6667, 0.1667, 0.2358], ["N", 0.8333, 0.5, 0.2358], ["N", 0.0, 0.8333, 0.2358], ["N", 1.0, 0.3333, 0.2358], ["H", 0.3333, 1.0, 0.2576], ["H", 0.1667, 0.1667, 0.2576], ["H", 0.3333, 0.5, 0.2576], ["H", 0.5, 0.8333, 0.2576], ["H", 0.6667, 0.6667, 0.2576], ["H", 0.6667, 0.1667, 0.2576], ["H", 0.8333, 0.5, 0.2576], ["H", 0.0, 0.8333, 0.2576], ["H", 1.0, 0.3333, 0.2576], ["Sc", 0.8766, 0.0754, 0.8678], ["Sc", 0.1916, 0.1682, 0.9397], ["O", 0.5244, 0.9852, 0.6394], ["O", 0.4679, 0.9965, 0.9132], ["Al", 0.3468, 0.5921, 0.821], ["Sc", 0.5331, 0.2177, 0.7659], ["O", 0.8313, 0.6727, 0.8044], ["O", 0.3305, 0.3051, 0.6823], ["O", 0.227, 0.7642, 0.8927], ["O", 0.0163, 0.5228, 0.6402], ["O", 0.0166, 0.633, 0.8564], ["Sc", 0.6907, 0.7325, 0.8878], ["O", 0.4734, 0.4562, 0.6397], ["Al", 0.0169, 0.2126, 0.7496], ["Al", 0.1412, 0.5994, 0.8726], ["O", 0.6352, 0.1795, 0.7309], ["O", 0.4798, 0.3223, 0.7342], ["O", 0.6609, 0.8567, 0.9617], ["Sc", 0.6697, 0.2187, 0.8294], ["O", 0.5226, 0.8919, 0.7483], ["Sc", 0.4746, 0.4173, 0.8221], ["O", 0.7994, 0.6714, 0.8604], ["O", 0.2759, 0.4227, 0.8034], ["O", 0.3252, 0.6945, 0.9571], ["O", 0.3534, 0.0227, 0.7435], ["Sc", 0.305, 0.1738, 0.7182], ["O", 0.3781, 0.7216, 0.7949], ["Sc", 0.3274, 0.985, 0.8842], ["Al", 0.8231, 0.0249, 0.6998], ["Al", 0.4575, 0.2973, 0.6566], ["Sc", 0.046, 0.3346, 0.818], ["O", 0.9861, 0.9892, 0.6379], ["O", 0.9457, 0.1947, 0.7852], ["O", 0.8726, 0.8519, 0.91], ["O", 0.6818, 0.8421, 0.6378], ["O", 0.0916, 0.1885, 0.9066], ["O", 0.0063, 0.9991, 0.9591], ["Sc", 0.1989, 0.6922, 0.6624], ["Sc", 0.4966, 0.9981, 0.7154], ["Sc", 0.7092, 0.7525, 0.822], ["O", 0.7417, 0.5599, 0.696], ["O", 0.6583, 0.2869, 0.9083], ["O", 0.7679, 0.8806, 0.8553], ["Sc", 0.3691, 0.5231, 0.6682], ["Sc", 0.5312, 0.3285, 0.8808], ["Al", 0.833, 0.842, 0.6512], ["O", 0.6788, 0.7071, 0.7381], ["O", 0.8291, 0.8679, 0.6884], ["O", 0.8416, 0.1486, 0.9062], ["O", 0.9368, 0.7561, 0.7343], ["Sc", 0.8653, 0.549, 0.6658], ["O", 0.3601, 0.5463, 0.7437], ["O", 0.8356, 0.2131, 0.6381], ["O", 0.2028, 0.5443, 0.8437], ["Sc", 0.6667, 0.1772, 0.6609], ["Sc", 0.1249, 0.8202, 0.7178], ["O", 0.6939, 0.8664, 0.7899], ["O", 0.1827, 0.2166, 0.7446], ["Sc", 0.8173, 0.9881, 0.9345], ["O", 0.8674, 0.1629, 0.96], ["O", 0.1345, 0.8079, 0.9594], ["O", 0.3643, 0.6867, 0.6389], ["O", 0.5085, 0.6198, 0.8369], ["Sc", 0.6483, 0.109, 0.8913], ["Sc", 0.1359, 0.6492, 0.9332], ["O", 0.1428, 0.9714, 0.8712], ["Sc", 0.1328, 0.1518, 0.6633], ["Sc", 0.7576, 0.6159, 0.7659], ["Sc", 0.1912, 0.1772, 0.8716], ["Sc", 0.3598, 0.386, 0.765], ["O", 0.3396, 0.1636, 0.9638], ["O", 0.7238, 0.4252, 0.7588], ["O", 0.8549, 0.0652, 0.7362], ["O", 0.0396, 0.6755, 0.6873], ["O", 0.6436, 0.3395, 0.9616], ["O", 0.3259, 0.8724, 0.6874], ["Sc", 0.7497, 0.4855, 0.9301], ["Sc", 0.5343, 0.712, 0.7619], ["O", 0.3489, 0.1674, 0.907], ["Sc", 0.9978, 0.3453, 0.6665], ["O", 0.4261, 0.2745, 0.7917], ["O", 0.5575, 0.5589, 0.7842], ["O", 0.6579, 0.0007, 0.6859], ["O", 0.8371, 0.6907, 0.6396], ["Sc", 0.3524, 0.8521, 0.7703], ["O", 0.316, 0.1442, 0.6385], ["O", 0.0039, 0.478, 0.958], ["O", 0.7391, 0.1205, 0.8533], ["O", 0.2036, 0.7268, 0.7437], ["O", 0.7993, 0.6422, 0.9624], ["O", 0.6244, 0.5179, 0.9047], ["O", 0.3736, 0.3234, 0.8582], ["O", 0.6258, 0.3232, 0.6397], ["Sc", 0.0105, 0.3151, 0.9305], ["O", 0.4712, 0.1559, 0.6804], ["O", 0.1867, 0.516, 0.6842], ["O", 0.5142, 0.0183, 0.964], ["O", 0.6054, 0.1151, 0.792], ["O", 0.0924, 0.4887, 0.9036], ["O", 0.4956, 0.7043, 0.6833], ["Al", 0.3059, 0.9986, 0.6644], ["O", 0.9774, 0.1631, 0.684], ["Sc", 0.9581, 0.799, 0.944], ["Sc", 0.6885, 0.3729, 0.7184], ["Al", 0.7952, 0.7265, 0.7118], ["Sc", 0.7347, 0.0456, 0.7731], ["O", 0.181, 0.0118, 0.6891], ["Sc", 0.8448, 0.5434, 0.8329], ["Sc", 0.194, 0.5456, 0.7283], ["O", 0.0504, 0.2005, 0.8464], ["O", 0.6369, 0.8792, 0.9075], ["O", 0.5019, 0.1235, 0.8625], ["O", 0.041, 0.3706, 0.7371], ["O", 0.8766, 0.3746, 0.8235], ["O", 0.1506, 0.3241, 0.6405], ["Al", 0.5423, 0.8437, 0.659], ["Sc", 0.9856, 0.7685, 0.8789], ["O", 0.9522, 0.6534, 0.9165], ["Sc", 0.4943, 0.1635, 0.9404], ["Sc", 0.4974, 0.859, 0.9392], ["O", 0.8169, 0.3551, 0.6835], ["O", 0.168, 0.3185, 0.9583], ["O", 0.2072, 0.8566, 0.6388], ["O", 0.6375, 0.3901, 0.8403]]}, "definitions": "The barrier for holes is the channel's valence edge less the insulator's, and that for electrons is the insulator's conduction edge less the channel's. By our own rule, the glass's valence edge passes over one filled level for every 20 anions, which in oxides usually puts it 0.2 to 0.7 eV under the highest, and with nitrogen can put it further. Its conduction edge passes over up to as many empty levels that are spread over fewer than ten atoms.", "notes_on_the_results": {"known_limit": "Against 12 measured cases on GaN and SiC, ten of this method's conduction edges were within about 0.8 eV, as often high as low. MgO's was about 3 eV too low, and that of an oxide of Al and Ti 1.5 eV too high. So a change in the barrier for electrons between insulators was no better than predicting none. "}, "run_times": ["r²SCAN and HSE06 on the channel's crystal (4 atoms): 11 s on 16 vCPUs (Intel Xeon).", "melt, quench and vibrations of the glass with PET-MAD, 6 runs (110 atoms): 2,242 to 2,596 s each on 4 vCPUs (AMD EPYC).", "r²SCAN relaxation of the glass in the DFT code, 6 runs (110 atoms): 73 to 520 s each on 16 vCPUs (AMD EPYC, Intel Xeon).", "levels of the glass in the DFT code, once with HSE06 and twice with dielectric-dependent PBE0, 6 runs (110 atoms): 226 to 497 s each on 16 vCPUs (AMD EPYC, Intel Xeon).", "melt and quench of the insulator on the channel with PET-MAD, 10 runs (292 atoms): 612 to 1,667 s each on 16 vCPUs (AMD EPYC, Intel Xeon).", "r²SCAN relaxation of the stack in the DFT code, 10 runs (382 atoms): 312 to 623 s each on 16 vCPUs (AMD EPYC, Intel Xeon)."]}